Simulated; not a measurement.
{"material": "amorphous SiO₂/largely crystalline HfO₂ with an oxide layer of 75% Mo and 25% Gd", "family": "dipole layers between amorphous silica and largely crystalline hafnia", "design": {"dopant": "Mo", "codopant": "Gd", "share": 25}, "added_cations_1e14_per_cm2": {"Gd": 1.81, "Mo": 5.44}, "method": "Learned potentials made this structure. NEP89 quenched the two films, and PET-MAD relaxed them, and then, with every mass set to 25 u, melted the middle of the stack at 5000 K, held it at 3200 K for 4.5 ps, cooled it to 1400 K in 9 ps and then to 100 K, and relaxed it. r²SCAN in VASP at 420 eV (PAW, Γ point, dipole correction) then relaxed it for up to 12 steps, towards 0.12 eV/Å. Atoms tagged 0 stayed where the potentials put them, and those tagged 2 moved as one body. A threshold shift is the vacuum step of a blank, which is the same stack with a layer of HfO₂, less this stack's. The learned potential is poor for open 4f shells, so it melted Y in place of Gd, and only the DFT relaxation tells the two apart. There Gd is trivalent, with its 4f electrons held in the core, so their levels are left out of the gap. Our DFT code has no PAW file of Eu, Gd or Yb with 4f in the core, so VASP calculated these cells. The undoped ones are our DFT code's.", "check_against_measurements": "This method missed its check: for six elements, differences between mean shifts were 0.32 V off, where 0.25 was allowed and predicting no change gives 0.44. That supports a large change's direction, and not its size. The other quantities are unchecked. Measured with Gd alone, in other stacks: about −0.35 V from a cap of unknown dose, though +0.11 V without the gate's silicon overlayer (Caraveo-Frescas et al., Applied Physics Letters, 2012). No measured shift was compared for Mo.", "limits": "There is no silicon channel, gate metal or fixed charge, and the layer was put at the interface by hand. The potentials have no explicit long-range electrostatics. PET-MAD's energies favour large dipoles more than r²SCAN's do, so it probably exaggerates differences between layers. The slab's free faces can set its gap. The melt's height is fixed by an assumed volume for each oxide, which the added thickness mostly repeats.", "note": "This is one small glass. Its step scatters from glass to glass by 0.6 to 1.2 V, depending on the layer, so only the mean of many is a prediction. A state's shares are of its weight inside VASP's PAW spheres, and another division would give other shares.", "zero_of_the_shifts": "The blank only adds HfO₂ to HfO₂, which should shift nothing, yet its vacuum step lies 0.26 ± 0.05 V from that of the stack with no layer, for an unknown cause. So the zero of these shifts is unsure by about that much, and those from the blank were mostly more negative than the measured ones.", "threshold_shift_of_all_cells_V": {"mean": -0.372, "standard_error": 0.076, "cells": 127, "mean_from_the_stack_with_no_layer": -0.111}, "r2SCAN": {"vacuum_step_hafnia_less_silica_eV": -1.868, "slab_gap_eV": 2.467, "highest_filled_state_shares": {"O": 0.96, "Si": 0.01, "Hf": 0.0, "Mo": 0.0, "Gd": 0.04}, "lowest_empty_state_shares": {"O": 0.23, "Si": 0.0, "Hf": 0.06, "Mo": 0.7, "Gd": 0.0}, "threshold_shift_V": 0.172, "largest_force_left_eV_per_angstrom": 1.982, "dopants": {"Gd": {"effective_coordination_number": 4.98, "oxygen_bond_angstrom": 2.259, "share_of_its_oxygens_on_Si": 0.11, "share_of_its_oxygens_on_Hf": 0.22}, "Mo": {"effective_coordination_number": 4.43, "oxygen_bond_angstrom": 1.815, "share_of_its_oxygens_on_Si": 0.0, "share_of_its_oxygens_on_Hf": 0.63}}, "Si_O_Si_bridges": 47, "oxygens_on_one_Si": 2, "O_O_bonds": 0}, "structure_from_the_learned_potentials": {"cell_angstrom": [10.5, 10.5, 31.0], "elements": "O O O O O Si Si O O O O O O O Si O O Si O O O Si Si Si Si O O Si O O O Si O Si O O O O O O O Si O O O Si O Si O O Si Si O O Si O Si O O Si Si O O O Si O Si O O Si O Si O O O O Hf Hf O Hf Hf O O O O O O O O Hf O O Hf Hf O Hf O Hf Hf O O O Hf O Hf Hf O Hf O Hf O O O O Hf O Hf Hf O Hf O Hf O Hf O O O O O O O O O O O O O O O Hf Hf Hf O O Mo O Mo O O O O Mo O Mo Gd O O O O O O Gd O O O O Mo O O O Mo O O", "tags": "00010000110000011110000101110100111110010010011010111110110100111001111021121221221111122221212221111121122211212212122211121112221211222121211211111111111111111111111111111", "positions_angstrom": [[8.595, 2.858, 5.489], [7.49, 2.323, 7.799], [4.572, 2.184, 8.084], [4.284, 6.398, 12.447], [8.938, 7.068, 8.74], [7.246, 3.088, 6.39], [4.482, 1.883, 6.494], [7.182, 4.684, 6.673], [7.827, 3.008, 11.903], [4.468, 0.072, 9.882], [0.291, 10.341, 8.154], [3.583, 8.041, 6.037], [9.866, 8.601, 6.447], [5.073, 6.066, 6.601], [10.054, 2.414, 6.091], [9.925, 4.804, 11.818], [1.845, 5.466, 12.363], [4.744, 1.645, 9.608], [3.705, 2.311, 10.658], [5.875, 2.416, 5.81], [7.478, 7.368, 6.639], [3.532, 6.531, 6.641], [8.811, 2.454, 8.721], [4.412, 8.004, 12.182], [6.568, 6.095, 7.176], [8.832, 3.768, 9.629], [1.956, 9.381, 10.476], [3.961, 2.231, 12.277], [2.935, 6.519, 8.162], [3.392, 5.018, 10.293], [10.207, 0.818, 5.753], [3.209, 9.513, 6.625], [3.739, 3.78, 12.722], [0.668, 8.999, 11.391], [0.919, 9.83, 12.758], [3.011, 1.079, 12.916], [9.009, 1.154, 9.632], [2.65, 5.409, 5.828], [6.499, 6.269, 8.797], [6.252, 1.956, 10.115], [4.184, 0.282, 6.249], [2.167, 3.931, 6.368], [0.959, 5.694, 9.833], [8.343, 9.506, 8.266], [10.048, 2.59, 7.701], [7.654, 6.828, 9.807], [5.51, 1.865, 12.604], [9.527, 10.202, 9.163], [7.743, 5.675, 10.952], [0.786, 3.398, 5.665], [3.374, 5.148, 11.934], [2.384, 10.163, 13.453], [9.895, 9.457, 10.523], [4.156, 8.136, 10.57], [0.6, 5.851, 11.417], [2.064, 4.099, 8.003], [3.42, 9.345, 9.795], [3.315, 8.864, 13.042], [1.741, 9.798, 6.029], [8.543, 4.266, 11.136], [8.673, 8.107, 7.471], [3.147, 9.31, 8.227], [0.358, 7.43, 11.713], [5.836, 8.618, 12.59], [7.285, 9.06, 11.968], [3.262, 2.797, 5.964], [2.335, 5.307, 9.074], [7.328, 8.229, 10.539], [7.354, 0.199, 11.772], [6.811, 1.723, 11.637], [8.438, 8.583, 12.949], [0.245, 10.005, 6.563], [3.896, 2.758, 25.444], [6.473, 9.766, 17.89], [2.452, 2.6, 21.837], [1.454, 2.758, 25.505], [3.766, 0.96, 21.352], [2.604, 4.507, 25.079], [9.104, 8.007, 23.49], [0.69, 9.79, 16.332], [0.015, 6.256, 23.98], [9.144, 9.762, 25.441], [7.446, 4.536, 19.825], [0.008, 1.043, 16.982], [1.428, 6.334, 18.333], [2.519, 9.545, 21.243], [10.28, 2.782, 21.668], [9.144, 2.762, 25.443], [6.702, 2.759, 25.498], [2.602, 1.007, 25.078], [6.383, 1.01, 23.68], [7.578, 7.95, 19.803], [7.85, 4.509, 25.072], [3.553, 4.454, 21.347], [1.454, 9.756, 25.503], [0.017, 2.759, 23.974], [9.106, 1.015, 23.487], [9.333, 2.095, 18.016], [0.955, 9.803, 20.005], [5.006, 9.747, 21.844], [5.225, 0.947, 19.958], [9.26, 3.789, 16.943], [2.603, 8.006, 25.08], [0.629, 3.139, 18.777], [6.263, 9.623, 19.901], [5.265, 6.26, 23.97], [6.379, 4.51, 23.681], [7.85, 8.008, 25.072], [0.567, 7.837, 15.643], [6.257, 2.868, 20.06], [3.856, 1.01, 23.493], [7.704, 9.916, 21.327], [6.703, 6.26, 25.496], [3.896, 9.762, 25.45], [8.797, 1.113, 21.344], [3.854, 8.013, 23.493], [8.883, 8.021, 21.377], [7.853, 1.01, 25.07], [1.132, 1.008, 23.689], [0.018, 9.757, 23.974], [10.203, 9.782, 21.79], [8.764, 4.632, 21.401], [4.953, 4.659, 19.926], [5.266, 2.759, 23.971], [4.923, 6.24, 21.843], [2.426, 6.616, 20.945], [7.693, 2.808, 21.695], [1.13, 4.51, 23.693], [1.456, 6.257, 25.511], [3.899, 6.26, 25.447], [10.253, 1.012, 19.834], [6.704, 9.76, 25.498], [9.874, 5.15, 19.677], [9.041, 9.578, 15.951], [9.101, 4.515, 23.488], [3.852, 4.513, 23.49], [9.144, 6.258, 25.452], [4.953, 2.786, 21.769], [1.131, 8.003, 23.692], [3.789, 8.001, 21.441], [5.265, 9.76, 23.975], [6.288, 6.256, 20.046], [7.653, 6.296, 21.668], [6.381, 8.01, 23.681], [1.202, 2.554, 20.327], [3.163, 2.197, 16.871], [5.489, 7.134, 16.501], [7.856, 1.605, 19.485], [4.998, 8.025, 19.853], [5.634, 2.942, 18.029], [2.108, 10.228, 15.029], [3.885, 3.34, 17.875], [1.075, 4.882, 15.441], [7.316, 10.245, 16.332], [8.981, 7.689, 14.732], [4.018, 8.019, 16.905], [1.539, 4.508, 20.717], [6.12, 6.286, 17.947], [10.2, 6.274, 21.88], [6.285, 0.028, 15.038], [7.846, 1.374, 16.783], [2.307, 6.545, 16.181], [8.854, 5.503, 14.65], [2.195, 0.994, 19.936], [3.462, 4.942, 17.274], [10.475, 7.92, 20.007], [0.799, 6.179, 19.938], [1.329, 9.345, 18.132], [4.796, 6.067, 15.336], [9.912, 2.872, 14.286], [9.92, 4.223, 15.297], [6.929, 8.02, 15.791], [3.129, 3.131, 19.564]]}, "structure_after_r2SCAN": {"cell_angstrom": [10.5, 10.5, 31.0], "elements": "O O O O O Si Si O O O O O O O Si O O Si O O O Si Si Si Si O O Si O O O Si O Si O O O O O O O Si O O O Si O Si O O Si Si O O Si O Si O O Si Si O O O Si O Si O O Si O Si O O O O Hf Hf O Hf Hf O O O O O O O O Hf O O Hf Hf O Hf O Hf Hf O O O Hf O Hf Hf O Hf O Hf O O O O Hf O Hf Hf O Hf O Hf O Hf O O O O O O O O O O O O O O O Hf Hf Hf O O Mo O Mo O O O O Mo O Mo Gd O O O O O O Gd O O O O Mo O O O Mo O O", "tags": "00010000110000011110000101110100111110010010011010111110110100111001111021121221221111122221212221111121122211212212122211121112221211222121211211111111111111111111111111111", "positions_angstrom": [[8.595, 2.858, 5.489], [7.49, 2.323, 7.799], [4.572, 2.184, 8.084], [4.278, 6.399, 12.471], [8.938, 7.068, 8.74], [7.246, 3.088, 6.39], [4.482, 1.883, 6.494], [7.182, 4.684, 6.673], [7.842, 2.994, 11.902], [4.431, 0.1, 9.908], [0.291, 10.341, 8.154], [3.583, 8.041, 6.037], [9.866, 8.601, 6.447], [5.073, 6.066, 6.601], [10.054, 2.414, 6.091], [9.924, 4.782, 11.784], [1.84, 5.458, 12.36], [4.771, 1.654, 9.592], [3.775, 2.422, 10.601], [5.875, 2.416, 5.81], [7.478, 7.368, 6.639], [3.532, 6.531, 6.641], [8.811, 2.454, 8.721], [4.476, 7.989, 12.15], [6.568, 6.095, 7.176], [8.804, 3.778, 9.612], [1.995, 9.314, 10.518], [3.979, 2.269, 12.215], [2.935, 6.519, 8.162], [3.396, 5.046, 10.296], [10.207, 0.818, 5.753], [3.209, 9.513, 6.625], [3.743, 3.793, 12.723], [0.689, 8.981, 11.41], [0.968, 9.741, 12.841], [2.987, 1.082, 12.685], [9.022, 1.156, 9.64], [2.65, 5.409, 5.828], [6.499, 6.269, 8.797], [6.291, 1.916, 10.095], [4.184, 0.282, 6.249], [2.167, 3.931, 6.368], [0.973, 5.746, 9.845], [8.343, 9.506, 8.266], [10.048, 2.59, 7.701], [7.656, 6.827, 9.807], [5.51, 1.875, 12.578], [9.527, 10.202, 9.163], [7.733, 5.672, 10.953], [0.786, 3.398, 5.665], [3.374, 5.156, 11.934], [2.501, 10.196, 13.366], [9.938, 9.465, 10.527], [4.238, 8.128, 10.534], [0.587, 5.839, 11.426], [2.064, 4.099, 8.003], [3.444, 9.328, 9.79], [3.39, 8.894, 12.953], [1.741, 9.798, 6.029], [8.53, 4.261, 11.125], [8.673, 8.107, 7.471], [3.147, 9.31, 8.227], [0.338, 7.421, 11.813], [5.901, 8.548, 12.603], [7.322, 9.055, 11.978], [3.262, 2.797, 5.964], [2.335, 5.307, 9.074], [7.368, 8.231, 10.543], [7.358, 0.191, 11.774], [6.825, 1.712, 11.631], [8.503, 8.641, 12.945], [0.245, 10.005, 6.563], [4.746, 2.923, 25.492], [7.375, 9.894, 17.98], [3.343, 2.732, 21.834], [2.305, 2.922, 25.552], [4.622, 1.094, 21.402], [3.454, 4.672, 25.126], [9.954, 8.171, 23.538], [1.386, 9.88, 16.438], [0.866, 6.421, 24.028], [9.995, 9.927, 25.488], [8.293, 4.68, 19.922], [0.764, 1.097, 17.217], [2.334, 6.441, 18.503], [3.402, 9.697, 21.239], [11.136, 2.942, 21.728], [9.994, 2.926, 25.49], [7.553, 2.924, 25.545], [3.453, 1.171, 25.126], [7.234, 1.174, 23.727], [8.433, 8.121, 19.902], [8.7, 4.673, 25.119], [4.386, 4.621, 21.403], [2.305, 9.92, 25.551], [0.868, 2.923, 24.022], [9.957, 1.18, 23.534], [10.096, 2.312, 18.028], [1.837, 9.978, 20.023], [5.871, 9.881, 21.914], [6.102, 1.097, 20.051], [10.137, 3.902, 16.83], [3.453, 8.17, 25.128], [1.428, 3.314, 18.813], [7.124, 9.758, 19.95], [6.116, 6.424, 24.018], [7.23, 4.674, 23.728], [8.701, 8.173, 25.12], [1.337, 7.968, 15.751], [7.108, 3.024, 20.154], [4.706, 1.174, 23.54], [8.582, 10.094, 21.368], [7.554, 6.424, 25.543], [4.747, 9.926, 25.497], [9.671, 1.276, 21.411], [4.705, 8.178, 23.541], [9.751, 8.208, 21.436], [8.703, 1.174, 25.117], [1.982, 1.173, 23.736], [0.869, 9.921, 24.021], [11.081, 9.948, 21.853], [9.608, 4.771, 21.467], [5.805, 4.826, 19.999], [6.116, 2.923, 24.019], [5.801, 6.415, 21.916], [3.325, 6.706, 21.055], [8.547, 2.958, 21.786], [1.98, 4.674, 23.74], [2.307, 6.421, 25.558], [4.749, 6.424, 25.494], [11.155, 1.183, 19.94], [7.554, 9.924, 25.546], [10.714, 5.301, 19.763], [9.879, 9.787, 15.835], [9.951, 4.679, 23.535], [4.703, 4.678, 23.538], [9.995, 6.423, 25.499], [5.81, 2.952, 21.834], [1.982, 8.168, 23.739], [4.666, 8.145, 21.503], [6.115, 9.924, 24.022], [7.162, 6.415, 20.118], [8.547, 6.458, 21.72], [7.232, 8.175, 23.729], [2.046, 2.711, 20.34], [4.048, 2.496, 16.858], [6.68, 6.97, 16.407], [8.751, 1.817, 19.563], [5.848, 8.18, 19.904], [6.485, 3.073, 18.15], [2.488, 10.428, 14.934], [4.777, 3.6, 17.907], [2.11, 4.977, 15.524], [8.159, 10.346, 16.375], [9.914, 7.959, 14.385], [5.047, 7.726, 16.195], [2.34, 4.637, 20.856], [7.079, 6.463, 18.081], [11.082, 6.446, 21.954], [7.09, 0.04, 15.095], [8.65, 1.507, 16.808], [3.042, 6.758, 16.386], [9.955, 5.741, 14.626], [3.091, 1.177, 19.935], [4.608, 5.202, 17.171], [11.361, 8.094, 20.093], [1.64, 6.317, 20.095], [2.239, 9.429, 18.185], [6.9, 5.618, 15.361], [10.983, 3.103, 14.177], [10.937, 4.402, 15.261], [8.048, 8.069, 15.955], [3.896, 3.443, 19.547]]}, "run_times": ["melt and quench of 2 cells with the learned potential PET-MAD, 64 runs (173 atoms): 2,677 to 6,083 s each on 4 vCPUs (AMD EPYC, Intel Xeon).", "r²SCAN relaxation in VASP, 128 runs (173 atoms): 1,698 to 10,120 s each on 16 vCPUs (AMD EPYC, Intel Xeon).", "HSE06 single point in VASP, 4 runs (173 atoms): 1,449 to 2,208 s each on 16 vCPUs (AMD EPYC, Intel Xeon)."]}